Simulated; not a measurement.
{"formula": "Na3Fe3(PO4)4", "space_group": "C2/c", "property": "refractive index and optical absorption", "method": {"name": "r²SCAN+U by independent particles, moved to HSE06's gap, without excitons, local fields, phonons or spin–orbit coupling", "program": "dft", "known_error": "We have no test on magnets, and in our tests on 54 other crystals with direct gaps over 1.2 eV, it missed the refractive index measured below the gap by 3% on average."}, "notes": ["In a magnet one shift for all transitions is crude, and those within an ion's own shell, which colour many such crystals, are missing. Its magnetic order, with its orbitals, has less symmetry than the given structure, and so adds to any difference between polarisations. Domains, or warmth, would average that part out.", "The onsets share the error of HSE06's gap. In our tests on 44 magnetic insulators of 3d metals, HSE06 missed the measured gap, mostly an edge of absorption, by 0.7 eV on average, and was usually too wide.", "The remaining notes are on the crystal's structure and ground state.", "A non-collinear magnetic order, of which none was calculated, may be lower.", "In our tests on oxides, the gap in r²SCAN with a U missed measured ones by 0.5 eV on average, and was about as often too wide as too narrow.", "r²SCAN+U can choose the wrong magnetic order, or give one to a crystal that really has none."], "structure": {"cell": {"a": 19.561, "b": 6.408, "c": 10.613, "beta": 91.73}, "sites": [["Na", "4e", 0, 0.6276, 0.25], ["Na", "8f", 0.0829, 0.1375, 0.471], ["Fe", "4c", 0.25, 0.25, 0], ["Fe", "8f", 0.156, 0.4754, 0.2479], ["P", "8f", 0.0867, 0.3399, 0.9905], ["P", "8f", 0.2019, 0.0214, 0.7425], ["O", "8f", 0.0249, 0.2088, 0.9581], ["O", "8f", 0.0832, 0.4549, 0.1187], ["O", "8f", 0.0948, 0.4881, 0.3878], ["O", "8f", 0.1513, 0.2008, 0.9934], ["O", "8f", 0.1577, 0.2116, 0.7136], ["O", "8f", 0.1574, 0.1644, 0.2744], ["O", "8f", 0.2436, 0.4433, 0.1467], ["O", "8f", 0.2463, 0.4805, 0.8647]], "relaxed_in": "r²SCAN+U (U = 2.5 eV on Fe)", "starting_structure": "a measured one from the Crystallography Open Database"}, "values": {"refractive_index_at_long_wavelengths": 1.7, "electronic_permittivity": 2.88, "refractive_index_at_589_nm": 1.74, "refractive_index_at_589_nm_by_polarisation": {"along b": 1.72, "along c": 1.73, "along a": 1.77}, "birefringence_at_long_wavelengths": 0.041, "birefringence_at_589_nm": 0.047, "abbe_number": 21, "onset_of_direct_absorption_at_1_per_μm_eV": 3.79, "onset_above_band_gap_eV": 0.03, "onset_of_direct_absorption_at_10_per_μm_eV": 4.08, "direct_absorption_at_589_nm_per_μm": 0, "efficiency_of_an_ideal_solar_cell_0.5_μm_thick_by_direct_absorption_percent": 0.3}, "ground_state": {"method": "r²SCAN+U", "program": "dft", "energy_above_hull_meV_per_atom": 0, "magnetic_order": "antiferromagnetic"}, "notes_on_the_results": {"notes": ["Every transition is moved up by 1.09 eV, which makes the least direct gap 3.77 eV, as in HSE06. That is also its band gap, to within 0.02 eV.", "The transition across r²SCAN+U's least direct gap is forbidden or nearly so: its Kane energy 2|p|²/m is under 0.01 eV. The first transition at that point whose mean Kane energy is 1 eV or more lies 1.94 eV higher.", "The polarisations' onsets lie close together: their spread, from where one reaches 1 per μm to where all do, is 0.07 eV.", "Up to 11 eV, the mean ε₂, smoothed by 0.1 eV, has peaks of 1.9 at 4.2 eV and 1.8 at 5.6 eV."]}, "run_times": {"this_property": ["HSE06 single point with band energies (104 atoms, 4 k-points, bands at 3 k-points, spin-polarised): 2.9 min on 32 vCPUs (AMD EPYC).", "r²SCAN+U single point with independent-particle optics (104 atoms, 36 k-points, 733 bands, k·p interpolation between the k-points, spin-polarised): 11 min on 32 vCPUs (AMD EPYC).", "r²SCAN+U single point with independent-particle optics (104 atoms, 36 k-points, 1 k-point for the optics, 216 empty bands, spin-polarised): 6.8 min on 32 vCPUs (AMD EPYC).", "Together these used 11 vCPU-hours."]}}